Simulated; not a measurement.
{"formula": "Ba2CuTeO6", "space_group": "P-1", "property": "electronic permittivity and Born charges", "method": {"name": "HSE06 perturbation theory, with the ions held, on the structure from r²SCAN, in its magnetic order", "program": "dft", "known_error": "In our tests of HSE06 on 15 magnetic insulators, beside four in which it gave no value or didn't finish, the electronic permittivity was typically 6% from the measured one, and no crystal's mean error was much over 10%, except in two compounds of Eu, whose values were 20 and 51% too high."}, "notes": ["The indices and the reflectance, at normal incidence, hold well below the gap and above the vibrations, and the polarisability is by Clausius and Mossotti's relation. A single permittivity is a mean over directions, and the single index and the reflectance follow from the mean electronic permittivity. The principal indices are listed lowest first, and the birefringence is their spread.", "Tensors have x along a and y in the plane of a and b, and a Born tensor is that of the atom at its site's listed position, with a row for each direction of the field. An element's sites are numbered in the structure's order.", "The structure's stability wasn't tested in HSE06.", "The values leave out spin–orbit coupling.", "The remaining notes are on the crystal's structure and ground state.", "r²SCAN can choose the wrong magnetic order, or give one to a crystal that really has none."], "caution": "Some of these results are doubtful; see the notes after them.", "values": {"electronic_permittivity": 3.92, "refractive_index": 1.98, "principal_refractive_indices": [1.938, 1.973, 2.025], "birefringence": 0.087, "reflectance_below_the_gap": 0.108, "electronic_polarisability_Å3_per_formula_unit": 16.7, "electronic_permittivity_tensor": [[3.89, 0.01, 0.01], [0.01, 3.77, 0.06], [0.01, 0.06, 4.09]], "born_charges_e": [{"site": "Ba1", "mean": 2.77, "tensor": [[2.76, 0.02, -0.06], [0.02, 2.81, -0.15], [-0.05, -0.05, 2.75]]}, {"site": "Ba2", "mean": 2.87, "tensor": [[2.97, 0, 0.06], [0, 2.97, -0.13], [0.01, -0.14, 2.68]]}, {"site": "Cu", "mean": 2.16, "tensor": [[2.23, 0.03, -0.05], [0.04, 1.76, 0.2], [0.03, 0.29, 2.5]]}, {"site": "Te1", "mean": 5.39, "tensor": [[5.8, -0.07, 0.3], [-0.18, 4.98, 0.4], [-0.21, 0.63, 5.39]]}, {"site": "Te2", "mean": 4.64, "tensor": [[3.76, -0.01, 0.07], [0.04, 4.34, 0.23], [0.08, -0.41, 5.81]]}, {"site": "O1", "mean": -2.16, "tensor": [[-1.94, -0.05, 0.01], [-0.07, -2.31, 0.42], [0.05, 0.35, -2.22]]}, {"site": "O2", "mean": -2.25, "tensor": [[-2.51, -0.48, -0.72], [-0.46, -2.04, -0.36], [-0.66, -0.42, -2.2]]}, {"site": "O3", "mean": -2.02, "tensor": [[-1.91, 0.12, -0.23], [0.13, -1.75, 0.02], [-0.09, 0.11, -2.41]]}, {"site": "O4", "mean": -2.26, "tensor": [[-2.67, 0.58, 0.59], [0.59, -2.0, -0.3], [0.69, -0.39, -2.12]]}, {"site": "O5", "mean": -2.1, "tensor": [[-1.8, -0.03, -0.06], [-0.03, -2.35, -0.18], [-0.06, -0.11, -2.13]]}, {"site": "O6", "mean": -2.03, "tensor": [[-1.9, -0.14, 0.29], [-0.16, -1.74, 0.17], [0.14, 0.25, -2.44]]}]}, "structure": {"cell": {"a": 5.722, "b": 5.878, "c": 10.138, "alpha": 74.19, "beta": 88.72, "gamma": 61.06}, "sites": [["Ba", "2i", 0.1278, 0.7388, 0.3772], ["Ba", "2i", 0.2929, 0.4345, 0.8517], ["Cu", "2i", 0.3962, 0.1837, 0.2152], ["Te", "1a", 0, 0, 0], ["Te", "1f", 0.5, 0, 0.5], ["O", "2i", 0.1547, 0.6386, 0.1251], ["O", "2i", 0.1622, 0.0957, 0.1268], ["O", "2i", 0.1665, 0.1998, 0.3757], ["O", "2i", 0.328, 0.8826, 0.9105], ["O", "2i", 0.3709, 0.2756, 0.5931], ["O", "2i", 0.3798, 0.7963, 0.6418]], "relaxed_in": "r²SCAN", "starting_structure": "a calculated one from the Open Quantum Materials Database"}, "ground_state": {"method": "r²SCAN", "program": "dft", "energy_above_hull_meV_per_atom": 0, "magnetic_order": "antiferromagnetic"}, "notes_on_the_results": {"notes": ["Where the gap without exact exchange is narrow or closed, as it is here, HSE06's electronic permittivity can be far off.", "The remaining notes are on the crystal's structure and ground state.", "The crystal's relaxation began in space group C2/m with 20 atoms in the primitive cell, and didn't keep that symmetry.", "Without a U, the gap in r²SCAN of a compound with moments on an open d shell can be several times too narrow."]}, "run_times": {"this_property": ["HSE06 single point (40 atoms, 16 k-points, spin-polarised): 1.9 min on 16 vCPUs (AMD EPYC).", "HSE06 DFPT permittivity and Born charges with their ground state (40 atoms, 16 k-points, spin-polarised): 80 min on 32 vCPUs (AMD EPYC).", "Together these used 43 vCPU-hours."]}}